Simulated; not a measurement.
{"formula": "Pd3Sb2Se2", "space_group": "C2/m", "property": "relaxed structure and formation energy", "method": {"name": "r²SCAN", "program": "dft", "known_error": "On compounds other than oxides and halides in our tests, it missed measured formation enthalpies by 0.06 eV per atom and volumes by 1.6% on average. Its competing phases and elements may have used any of our builds. Put on one zero, their energies agreed within 0.13 meV per atom in nine of ten, but about one magnetic run in fifty ended in another state."}, "notes": ["A learned potential took the relaxation's first steps, and DFT finished it. No distortion of lower symmetry was looked for, except any that an order of spins or orbitals brings, so the crystal may be unstable against one.", "The values with spin–orbit coupling rest on a further run, with no atom moved. All the others leave it out.", "The hull is built from a list of measured and predicted phases of these elements, in the same method. Most of those were relaxed by a learned potential and then loosely by DFT, which in a few left the potential's cell as it was.", "In our tests the cohesive energies of 22 transition metals missed by 0.4 eV per atom on average, and a compound carries its elements' errors in proportion.", "The states at the Fermi level are averaged over about 0.1 eV.", "A label such as Pd1 counts that element's sites, in the structure's order.", "The formation energy is relative to fcc Pd (ferromagnetic in r²SCAN, unlike the real metal; the moments lower that metal by about 10 meV per Pd atom), rhombohedral Sb and trigonal Se.", "Our list of phases has no other structure of this formula, so none was compared."], "structure": {"cell": {"a": 11.72, "b": 8.373, "c": 8.308, "beta": 133.28}, "sites": [["Pd", "4e", 0.25, 0.25, 0], ["Pd", "4g", 0, 0.2005, 0], ["Pd", "4i", 0.464, 0, 0.6746], ["Sb", "4i", 0.2517, 0, 0.23], ["Sb", "4i", 0.3179, 0, 0.8407], ["Se", "8j", 0.0324, 0.2044, 0.3274]], "relaxed_in": "r²SCAN", "before_relaxation": {"source": "a guess, made by putting other elements into another crystal's structure, and relaxing or resizing it with learned potentials", "space_group": "C2/m", "cell": {"a": 11.727, "b": 8.439, "c": 8.373, "beta": 133.69}, "sites": [["Pd", "4e", 0.25, 0.25, 0], ["Pd", "4g", 0, 0.1934, 0], ["Pd", "4i", 0.4598, 0, 0.6715], ["Sb", "4i", 0.2549, 0, 0.2281], ["Sb", "4i", 0.3216, 0, 0.8459], ["Se", "8j", 0.0363, 0.2056, 0.3287]]}}, "values": {"formation_energy_eV_per_atom": -0.357, "energy_above_hull_meV_per_atom": 80, "cohesive_energy_eV_per_atom": 3.56, "band_gap_eV": 0.0, "states_at_fermi_level_per_eV_per_atom": 0.28, "unenhanced_sommerfeld_coefficient_mJ_per_K2_per_mol_of_atoms": 0.66, "density_g_per_cm3": 8.06, "volume_Å3_per_atom": 21.2, "magnetic_order": "none", "formation_energy_with_spin_orbit_eV_per_atom": -0.352, "band_gap_with_spin_orbit_eV": 0.0, "states_at_fermi_level_with_spin_orbit_per_eV_per_atom": 0.29, "dimensions_of_bonding": 3, "is_polar": false, "nearest_neighbours_Å": {"Pd–Se": 2.48, "Pd–Sb": 2.69}, "neighbours": {"Pd1": "2 Se at 2.48 Å (180° apart), 4 Sb (2 at 2.83 and 2 at 2.87 Å) and 2 Pd at 2.96 Å", "Pd2": "2 Se at 2.48 Å (178° apart), 4 Sb (2 at 2.73 and 2 at 2.95 Å) and 2 Pd at 2.96 Å", "Pd3": "2 Se at 2.48 Å and 4 Sb at 2.69 to 2.94 Å", "Sb1": "6 Pd at 2.69 to 2.85 Å", "Sb2": "6 Pd at 2.84 to 2.95 Å and 1 Sb at 3.12 Å", "Se": "3 Pd at 2.48 Å [distorted SePd₃ trigonal pyramid]"}, "lowest_mixture_of_other_formulas": [{"formula": "PdSbSe", "space_group": "P2_13", "share_of_atoms": 0.696, "formation_energy_eV_per_atom": -0.442, "structure_is_from": "the Materials Project"}, {"formula": "Pd8Sb3", "space_group": "R-3c", "share_of_atoms": 0.196, "formation_energy_eV_per_atom": -0.45, "structure_is_from": "the Materials Project"}, {"formula": "PdSe", "space_group": "P4_2/m", "share_of_atoms": 0.107, "formation_energy_eV_per_atom": -0.389, "structure_is_from": "the Materials Project"}], "energy_above_that_mixture_meV_per_atom": 80}, "notes_on_the_results": {"notes": ["The relaxed crystal is itself among the listed phases, one built by analogy with a form of Pd₃Bi₂Se₂.", "No lower state came from starting with parallel spins.", "Its electrons could fill whole bands, but these overlap the next by at least 1.20 eV."]}, "run_times": {"relaxation_and_ground_state": ["The learned potential PET-MAD, first guess at the structure, which DFT may not use (14 atoms): 9 s on 4 vCPUs (AMD EPYC).", "r²SCAN single point, 2 runs (14 atoms): 35 s (32 k-points, spin-polarised) and 37 s (105 k-points, light settings) on 4 vCPUs (Intel Xeon).", "r²SCAN single point, 3 runs (14 atoms): from 22 s (105 k-points, spin-polarised, light settings) to 23 s (288 k-points) on 16 vCPUs (Intel Xeon), summing to 68 s.", "r²SCAN relaxation (14 atoms, 5×5×5 k-mesh, 6 steps): 25 s on 16 vCPUs (Intel Xeon).", "r²SCAN single point with band energies (14 atoms, 180 k-points, bands at 239 k-points): 51 s on 16 vCPUs (Intel Xeon).", "r²SCAN single point with density of states (14 atoms, 4×4×4 k-mesh, 8×8×8 k-mesh for the density of states): 19 s on 16 vCPUs (Intel Xeon).", "r²SCAN+SOC single point with density of states (14 atoms, 4×4×4 k-mesh, 8×8×8 k-mesh for the density of states): 66 s on 16 vCPUs (Intel Xeon).", "Together these used 66 vCPU-minutes."]}}